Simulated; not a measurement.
{"formula": "CaMgSnAs2", "space_group": "Cmc2_1", "property": "Bader charges", "method": {"name": "r²SCAN+rVV10, with Bader's analysis of the density", "program": "our DFT code", "known_error": "In our tests on over 100 crystals, our DFT code's and VASP's mean charges of an element differed by 0.01 e in the median, and by about 0.3 e at most, in perchlorates, where our DFT code's match a calculation with all the electrons."}, "notes": ["Sites are numbered by element in the order of the structure's list, and are given only where an element's atoms differ by 0.05 e or more.", "A Bader charge is not an oxidation state: in a salt it's usually smaller, and in an alloy it also counts how the atoms share the space.", "Our own script averages the atoms' charges, and gives any maximum of the density on a bond between two like atoms of a non-metal or metalloid to those atoms.", "The values leave out spin–orbit coupling."], "caution": "The crystal's structure or ground state is in some doubt; see the notes after the results.", "values": {"mean_charges_e": {"Ca": 1.45, "Mg": 1.6, "Sn": 0.4, "As": -1.73}, "charges_of_unlike_sites_e": {"As1": -1.83, "As2": -1.62}, "mean_basin_volumes_Å3": {"Ca": 14.9, "Mg": 6.6, "Sn": 30.9, "As": 38.3}}, "structure": {"cell": {"a": 4.16, "b": 14.553, "c": 8.519}, "sites": [["Ca", "4a", 0, 0.1733, 0], ["Mg", "4a", 0, 0.4027, 0.18], ["Sn", "4a", 0, 0.09, 0.3652], ["As", "4a", 0, 0.2018, 0.6296], ["As", "4a", 0, 0.4749, 0.4593]], "relaxed_in": "r²SCAN+rVV10", "starting_structure": "a calculated one from the Open Quantum Materials Database"}, "ground_state": {"method": "r²SCAN+rVV10", "program": "our DFT code", "energy_above_hull_meV_per_atom": 89, "magnetic_order": "none"}, "notes_on_the_results": {"notes": ["The remaining notes are on the crystal's structure and ground state.", "At its size, the gap in r²SCAN+rVV10 is typically 20 to 40% too narrow, by our tests, and can be under half the real one."]}, "run_times": {"this_property": ["Our DFT code, r²SCAN+rVV10 single point with Bader charges (10 atoms, 162 k-points): 38 s on 4 vCPUs (AMD EPYC)."]}}